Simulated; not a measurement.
{"formula": "Cu2AuZn5", "space_group": "Fmmm", "property": "orbital make-up of the electronic states", "method": {"name": "r²SCAN, with Löwdin's projections of the states", "program": "our DFT code", "known_error": "In our tests on 61 crystals, our DFT code and VASP agreed within 0.05 eV on a centre and 1 point on a share nine times in ten, but another choice of orbitals often changes a share by 10 to 60% of itself, and typically moves a centre by 0.1 eV, or by 0.3 for an early metal's d and 0.7 for a metal's p."}, "notes": ["Our DFT code projects the states on free atoms' orbitals, made orthogonal by Löwdin's method, and our own script averages over energy, so counts and shares are approximate.", "A shell's centre is the mean energy of the middle 80% of its filled states, over all its element's atoms, and its marks are the means around their 10% and 90% points. Its count includes its share of the bonds, so a formally empty shell has one too.", "In our tests against measurement (in arXiv:1505.05245 and arXiv:2007.11150), r²SCAN put the d states of Zn and Cd 1.6 to 3.2 eV too high.", "Energies are from the Fermi level, and states are counted down to −12 eV, or −17 for Zn 3d. A shell may have gaps between its marks, so its centre is a mean and needn't be a level. Weight in a distant band can pull a mark far out, and the centre too.", "Densities of states are of both spins, and are converged to about 5%, except beside narrow peaks and in dips. Those at the Fermi level are averaged over about 0.1 eV, so beside a steep edge they take in its tail.", "These states are calculated without spin–orbit coupling, which would split Au 5d."], "caution": "Some of these results are doubtful; see the notes after them.", "values": {"filled_shells": {"Cu 3d": {"electrons_per_atom": 9.8, "centre_eV": -3.46, "lower_mark_eV": -4.6, "upper_mark_eV": -2.7}, "Au 5d": {"electrons_per_atom": 9.8, "centre_eV": -5.57, "lower_mark_eV": -7.7, "upper_mark_eV": -3.9}, "Zn 3d": {"electrons_per_atom": 10.0, "centre_eV": -7.98, "lower_mark_eV": -8.5, "upper_mark_eV": -7.2}}, "states_at_the_fermi_level_per_eV_per_atom": 0.22, "mean_states_per_eV_per_atom_in_ranges_from_the_fermi_level": {"−1.5 to 0 eV": 0.26, "−0.3 to 0 eV": 0.22, "0 to 0.3 eV": 0.22, "0 to 1.5 eV": 0.24}, "shares_at_the_fermi_level_percent": {"Cu 3d": 7, "Au 5d": 3, "Zn 3d": 1, "the rest": 89}, "states_at_the_fermi_level_per_eV_per_atom_of_its_element": {"Cu 3d": 0.059, "Au 5d": 0.046, "Zn 3d": 0.005}}, "structure": {"cell": {"a": 5.491, "b": 7.128, "c": 11.161}, "sites": [["Cu", "8i", 0, 0, 0.2549], ["Au", "4a", 0, 0, 0], ["Zn", "4b", 0, 0, 0.5], ["Zn", "16j", 0.25, 0.25, 0.1336]], "relaxed_in": "r²SCAN", "starting_structure": "a calculated one from the Alexandria database"}, "ground_state": {"method": "r²SCAN", "program": "our DFT code", "energy_above_hull_meV_per_atom": 41, "magnetic_order": "none"}, "notes_on_the_results": {"notes": ["Within 1.5 eV of the Fermi level the density of states, per eV and atom and averaged over about 0.1 eV, is highest (0.31) at the lower end of that range. Within 1.5 eV of the Fermi level it is lowest (0.21) at +0.60 eV.", "The rest of the states lies in shells that aren't named, such as most elements' outer s, or in no orbital, as between the atoms. At the Fermi level it is so large that the named shells are a poor description. Most metals' empty p shells aren't projected on, so their neighbours' counts and shares take in part of that weight.", "The remaining notes are on the crystal's structure and ground state.", "Started from a learned potential's guess instead, DFT relaxes the crystal into another form, with space group I4/mmm and 13.62 Å³ per atom, which is 9 meV per atom lower, and which the energy above the hull doesn't count."]}, "run_times": {"this_property": ["Our DFT code, r²SCAN single point with density of states (8 atoms, 9×9×9 k-mesh, 16×16×16 k-mesh for the density of states): 30 s on 16 vCPUs (AMD EPYC)."]}}